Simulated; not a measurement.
{"formula": "Ag2CuFeF7", "space_group": "C2/c", "property": "lattice thermal conductivity", "of": {"temperature_K": 300}, "method": {"name": "the phonons' Boltzmann equation with three-phonon, four-phonon and isotope scattering but none by spins, and wave-like tunnelling between branches, on forces from r²SCAN+U", "program": "The DFT code, phono3py 4.13 and FourPhonon 1.3, with our own scripts for the force constants", "known_error": "In our tests near 300 K, some in PBEsol, crystals that were too anharmonic for this method or had imaginary modes came out at 0.3 to 4 times the measured value."}, "notes": ["The crystal is taken as perfectly ordered, and any mixing of its elements on one kind of site, as in a solid solution, would usually lower the conductivity, and greatly if their masses differ widely.", "The forces are those of the antiferromagnetic state that was calculated, at 0 K. Heat that the spins carry is left out, and so is their scattering of phonons. That scattering would lower the lattice's part, above all where the spins are disordered. In our test at 300 K, MnF₂, MnO and MnTe, and NiO and Fe₂O₃ with a U, came out at 0.7 to 1.4 times their measured conductivities, but Cr₂O₃ at 3.4 times.", "An element's sites are numbered in the order in which the structure lists them.", "Wavevectors q are in the reciprocal axes of the conventional cell.", "The remaining notes are on the crystal's structure and ground state.", "r²SCAN+U can choose the wrong magnetic order, or give one to a crystal that really has none."], "caution": "Some of these results are doubtful; see the notes after them.", "values": {"conductivity_W_per_m_K": null}, "structure": {"cell": {"a": 12.566, "b": 7.474, "c": 7.552, "beta": 124.05}, "sites": [["Ag", "4a", 0, 0, 0], ["Ag", "4c", 0.25, 0.25, 0], ["Cu", "4d", 0.25, 0.25, 0.5], ["Fe", "4b", 0, 0.5, 0], ["F", "4e", 0, 0.5697, 0.25], ["F", "8f", 0.1156, 0.3073, 0.149], ["F", "8f", 0.1419, 0.3364, 0.5943], ["F", "8f", 0.1577, 0.0316, 0.4231]], "relaxed_in": "r²SCAN+U (U = 2.5 eV on Fe)", "starting_structure": "a guess, made by putting other elements into another crystal's structure, and relaxing or resizing it with learned potentials"}, "ground_state": {"method": "r²SCAN+U", "program": "dft", "energy_above_hull_meV_per_atom": 7, "magnetic_order": "antiferromagnetic"}, "notes_on_the_results": {"notes": ["The conductivity isn't settled, since at 300 K the calculated widths of its phonons are on average 13.8% of their frequencies, and we trust this perturbation theory only up to 8%. The fitted force constants give no imaginary phonon.", "The solution itself came to 1.01 W/(m K), as a mean over directions. That and the figures below may be far off, and count as no values. In our tests, crystals that were too anharmonic mostly came out at 0.4 to 0.9 times their measured conductivities, but CuI at 4 times. The force constants were fitted to the forces in 70 randomly displaced supercells, with Born charges found by perturbation theory with PBEsol+U, on the crystal as relaxed in that, with a U of 7 eV on Cu and 3.5 eV on Fe.", "By direction, the solution came to 1.24 W/(m K) along a, 0.92 along b and 1.10 along c, and its principal values are 0.85, 0.92 and 1.27. The lowest lies 16° from the normal to a and b.", "The heat capacity is 2.73 MJ/(m³ K). In displacements as large as classical thermal motion's, the cubic forces are 23% of the harmonic ones. The strongest bonds set that figure, which says little of a loosely held atom. Over all the modes, most of which carry little heat, the phonons' widths are on average 13.8% of their frequencies. Four-phonon collisions make 25% of the scattering of those that carry the heat.", "Half of the heat is carried by phonons below 102 cm⁻¹, and nine tenths below 469, in a spectrum that reaches 580. Half is carried by free paths of over 0.52 nm, in modes that hold 6.4% of the heat capacity. Half is carried by phonons that are faster than 1.6 km/s, and half by those that live longer than 0.30 ps. These medians follow whichever modes still carry the heat, so more scattering can raise them.", "By frequency, in steps of 100 cm⁻¹ from zero, the shares of the heat are 50, 13, 13, 11, 9 and 5%. By branch, counted from the lowest at each wavevector, the first 6 carry 11, 20, 4, 2, 1 and 1%, and the other 60 together 61%.", "These are the 8 modes with the largest shares of the heat on this mesh of 294 wavevectors, each with its number of equivalent wavevectors, its frequency, speed and lifetime, and their joint share: branch 2 at q = (0, 0, 1/7), ×2, 15 cm⁻¹, 1.9 km/s, 23 ps, 4.2%; branch 2 at q = (0, 1/7, 0), ×2, 14 cm⁻¹, 2.1 km/s, 16 ps, 2.8%; branch 2 at q = (1/3, 0, −1/7), ×2, 19 cm⁻¹, 1.9 km/s, 11 ps, 2.4%; branch 2 at q = (0, 1/7, 1/7), ×4, 22 cm⁻¹, 2.0 km/s, 6.4 ps, 2.2%; branch 2 at q = (1/3, 1/7, −1/7), ×4, 25 cm⁻¹, 2.0 km/s, 5.1 ps, 1.9%; branch 3 at q = (0, 1/7, 0), ×2, 27 cm⁻¹, 4.0 km/s, 3.0 ps, 1.9%; branch 1 at q = (0, 1/7, 1/7), ×4, 19 cm⁻¹, 1.8 km/s, 5.8 ps, 1.5%; branch 2 at q = (1/3, 1/7, 0), ×4, 25 cm⁻¹, 2.0 km/s, 3.8 ps, 1.4%. The modes nearest Γ also stand for the longer waves that the mesh misses, so their shares, and those of the lowest frequencies, depend on the mesh. The four-phonon rates are sampled at random, so the lifetime and share of a mode that is scattered mostly that way can be far off.", "It would be 13% higher without four-phonon scattering, the same with one isotope of each element, and the same by relaxation times. Tunnelling between modes gives 67% of it, or 0.67 W/(m K), which is left out of the shares of the heat above. Our own correction for the longest sound waves, which phono3py's mesh samples poorly, gives 3% of the conductivity. In grains of 100 nm, whose walls scatter every phonon, it is 0.99 W/(m K), or 98% as much. That includes 0.67 W/(m K) of tunnelling, which was calculated again with the walls' scattering added to the modes' widths. Of the heat in those grains, tunnelling aside, half is carried below 115 cm⁻¹ and nine tenths below 473, and the lowest three branches carry 32%. With tunnelling, the conductivity within such a grain is 1.22 W/(m K) along a, 0.90 along b and 1.08 along c. Tunnelling isn't calculated again for the mean values without four-phonon scattering and with one isotope of each element, but is held at 0.67 W/(m K).", "By the fitted force constants, the lowest optical mode at Γ is 36 cm⁻¹, with 89% of its kinetic energy on Ag (77% on Ag1 and 11% on Ag2); and the lowest mode of the waves that double the cell, at q = (1/2, 1/2, 1/2), is 22 cm⁻¹, with 63% of its kinetic energy on Ag (41% on Ag1 and 22% on Ag2) and 36% on F (15% on F3 and 10% on F2). Under 40 cm⁻¹ the fit can be off by tens of cm⁻¹, and can hide a weak instability. A mode can be low because its atoms are heavy, so these shares needn't show which atom is held most loosely.", "At 300 K its phonons are strongly damped. Heat then also shifts their frequencies, which is left out, and can change the value by a third or more.", "A separate calculation of its harmonic spectrum, by frozen waves, found no imaginary mode at its own wavevectors.", "The remaining notes are on the crystal's structure and ground state.", "The crystal's relaxation began in space group Imma with 22 atoms in the primitive cell, and didn't keep that symmetry.", "The crystal has moments on Cu, which has no U, and in our tests on such compounds the gap in r²SCAN+U was typically a third of HSE06's."]}, "run_times": {"this_property": ["Drawing of randomly displaced supercells: 2 s on 4 vCPUs (AMD EPYC).", "r²SCAN+U single point, 74 runs (spin-polarised): from 24 s (66 atoms, 9 k-points) to 6.9 min (88 atoms, 12 k-points) on 16 vCPUs, summing to 1.8 h.", "PBEsol+U single point, 4 runs (22 atoms, spin-polarised): from 12 s (24 k-points, light settings) to 37 s (36 k-points) on 4 vCPUs, summing to 98 s.", "PBEsol+U single point (22 atoms, 5×5×5 k-mesh, spin-polarised): 21 s on 16 vCPUs (AMD EPYC).", "PBEsol+U search for the lowest filling of the orbitals, 2 runs (22 atoms, 2×2×2 k-mesh, spin-polarised, light settings): 16 to 36 s each on 4 vCPUs.", "PBEsol+U relaxation (22 atoms, 36 k-points, spin-polarised, 6 steps): 21 s on 16 vCPUs (AMD EPYC).", "PBEsol+U single point with band energies, 2 runs (22 atoms, 5×5×5 k-mesh, spin-polarised): 38 s (bands at 98 k-points) and 68 s (bands at 132 k-points) on 16 vCPUs (AMD EPYC).", "PBEsol+U DFPT permittivity and Born charges with their ground state (22 atoms, 75 k-points, further k-points of its own for the field's response, spin-polarised): 1.9 min on 16 vCPUs (AMD EPYC).", "phono3py and FourPhonon, phonon Boltzmann transport with three-phonon scattering and randomly sampled four-phonon processes, after a fit of force constants to given forces (22 atoms, 294 three-phonon q-points): 6.8 min on 16 vCPUs (AMD EPYC).", "Together these used 32 vCPU-hours."]}}